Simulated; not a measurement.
{"formula": "Mg2HgS3", "space_group": "Fdd2", "property": "point defect", "of": {"defect": "Hg on Mg's site", "site": ["Mg", "16b", 0.0015, 0.1657, 0.4978]}, "method": {"name": "HSE06 supercell at one k-point, with the atoms held where r²SCAN left them after a search in PBEsol, and corrected for its size", "program": "VASP 6.6.1, with our DFT code for the band gap and the permittivities, and pydefect 0.10.1 for the correction"}, "notes": ["VASP then ran HSE06 on four of the defect's structures and on the perfect cell, with the atoms held. Those are the states that were stable in r²SCAN or might become so, and the hybrid hasn't tested any other charge. The valence-band top is the perfect cell's highest level, moved by r²SCAN's step from its k-point to the true top, and the gap of 2.7 eV is HSE06's by our DFT code. These values leave out spin–orbit coupling, which hardly changes the ground state's gap.", "An electron that might trap itself beside it wasn't sought. This Hg has no valence electron left to give once the defect's charge is 0, so at +2 the further holes are on the host's atoms. Only the nearest neighbours are listed, so longer bonds may be left out.", "The remaining notes are on the crystal's structure and ground state.", "The gap in r²SCAN is typically 20 to 30% too narrow, by our tests."], "caution": "Some of these results are doubtful; see the notes after them.", "structure": {"cell": {"a": 8.116, "b": 24.353, "c": 11.504}, "sites": [["Mg", "8a", 0, 0, 0], ["Mg", "8a", 0, 0, 0.4986], ["Mg", "16b", 0.0015, 0.1657, 0.4978], ["Hg", "16b", 0.0004, 0.3312, 0.4989], ["S", "16b", 0, 0.2455, 0.3684], ["S", "16b", 0.0102, 0.0811, 0.875], ["S", "16b", 0.0092, 0.4173, 0.8775]], "relaxed_in": "r²SCAN", "starting_structure": "a calculated one from the Alexandria database"}, "values": {"host_band_gap_eV": 2.75, "stable_charges": [2, 0], "transition_levels": [{"charges": "+2/0", "above_valence_band_eV": 0.23, "below_conduction_band_eV": 2.52}]}, "ground_state": {"method": "r²SCAN", "program": "our DFT code", "energy_above_hull_meV_per_atom": 34, "magnetic_order": "none"}, "notes_on_the_results": {"notes": ["Charges from +2 to −2 were calculated, in a supercell of 72 atoms whose images lie 11.5 Å apart. There, at one mean-value k-point, away from Γ, VASP relaxed 18 defect structures with PBEsol, and then, with r²SCAN, the best at each charge that the defect held. A relaxation stops, often at its first step in the second functional, once it is predicted to gain under 4 meV more in the first or 8 meV in the second, and that gain is counted. One that runs out of steps may have up to 50 meV left. The size correction (after Kumagai and Oba) uses a static permittivity of 9.1 to 9.9 by axis. Of three sites it is on the one that is lowest at a charge of 0, by 0.00 and 0.01 eV in PBEsol. Its other charges were started only there, and on another site its levels may differ.", "As the Fermi level rises through the gap, the defect's charge goes from +2 to 0. (+2/0) lies 0.23 eV above the valence-band top and 2.52 eV below the conduction-band bottom. It takes more than one electron at once (negative U), and there the charge +1 lies 0.47 eV higher. No negative state was found to be stable in the gap.", "Counting from the valence-band top, the study from r²SCAN's energies, in the same gap, has (+2/0) at 0.16 eV.", "At a charge of 0, it has 4 S at 2.58 Å, where Mg had 4 S at 2.45 Å. At a charge of +2, it has 2 S at 2.38 Å, where Mg had 4 S at 2.45 Å (of which 2 S are now 2.91 to 2.99 Å away), and lies 1.0 Å off the site, and 2 S atoms have moved 0.8 to 1.1 Å off their sites, and two S have formed a bond of 2.12 Å.", "That near the valence-band top, and at so high a charge, (+2/0) may not lie in the gap at all, given the error of the correction for the cell's size.", "HSE06 often makes so wide a gap too narrow, by a few tenths of an eV or, in the widest, by over 2 eV, so levels may lie further from one edge or both than is given, and one just inside the true gap may be missed."], "on_the_method": {"known_error": "This sort of defect wasn't checked systematically, but donors' levels deeper than 0.1 eV were 0.3 eV from measured ones on average, and anion vacancies' 0.5 eV."}}, "run_times": {"this_property": ["Our DFT code, r²SCAN single point (24 atoms, 25 k-points): 18 s on 4 vCPUs (AMD EPYC).", "Our DFT code, HSE06 single point (24 atoms, 25 k-points): 1.7 min on 32 vCPUs (AMD EPYC).", "Our DFT code, r²SCAN single point with band energies (24 atoms, 32 k-points, bands at 4 k-points): 32 s on 4 vCPUs (AMD EPYC).", "Our DFT code, r²SCAN DFPT Γ-point phonons, permittivity and Born charges with their ground state (24 atoms, 32 k-points, further k-points of its own for the field's response): 3.4 min on 16 vCPUs (AMD EPYC).", "pydefect, finite-size charge corrections, 21 runs: 2 to 8 s each on 4 vCPUs (AMD EPYC), summing to 61 s.", "Its runs, timed or not, include those on the perfect crystal, and the semilocal search for the defect's structures."]}}